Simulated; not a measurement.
{"formula": "Nb4MoSb4", "space_group": "I4/m", "property": "Mössbauer parameters", "of": {"nucleus": "121Sb"}, "method": {"name": "r²SCAN", "program": "dft", "known_error": "In our tests its isomer shifts missed 16 measured ones by 0.5 mm/s on average, and its quadrupole couplings missed 83 measured ones of various elements, three of them Sb's, by 10% in the median."}, "notes": ["The parameters are for atoms at rest. Velocities are for the γ ray of 37.13 keV. The coupling is eQVzz, for the ground level's tabulated quadrupole moment Q of −543 mb (Stone, IAEA, INDC(NDS)-0833, 2021).", "The isomer shift is against InSb, from the density at the nucleus by a straight line that is fitted to the measured shifts of 16 sites. In our tests that line put InSb itself at +0.47 mm/s, and not at zero. How well it ranks similar crystals hasn't been tested.", "Spin–orbit coupling is left out, which can move the gradients at and beside Sb. In our tests it moved some heavy elements' by next to nothing, and Bi's in Bi₂Se₃ by over half."], "structure": {"cell": {"a": 10.282, "c": 3.618}, "sites": [["Nb", "8h", 0.3155, 0.3795, 0], ["Mo", "2a", 0, 0, 0], ["Sb", "8h", 0.057, 0.2909, 0]], "relaxed_in": "r²SCAN", "starting_structure": "a calculated one, made by putting other elements into a structure from the Materials Project or the Crystallography Open Database and relaxing it with the learned potential PET-OMat"}, "values": {"sites": {"Sb": {"isomer_shift_mm_per_s": 0.49, "quadrupole_coupling_mm_per_s": 7.27, "Vzz_1e21_V_per_m2": -16.6, "asymmetry": 0.57, "Vzz_axis": "at right angles to c"}}}, "ground_state": {"method": "r²SCAN", "program": "dft", "energy_above_hull_meV_per_atom": 11, "magnetic_order": "none"}, "notes_on_the_results": {"notes": ["By Löwdin's projections, Sb's valence shell holds 1.55 s and 3.41 p electrons, of which the p orbital along the axis of Vzz holds 1.23 electrons, and the two across it 1.09 each on average. These counts move charge from anions to cations, so they compare only between sites with like neighbours, and to about 0.03 electron. In our tests an imbalance of under 0.2 electron followed the gradient poorly. In a few test crystals an s electron was worth about −19 mm/s of shift, and a p electron +1."]}, "run_times": {"this_property": ["r²SCAN single point with electric field gradients, 2 runs (9 atoms): 10 s (1,029 k-points) and 20 s (2,187 k-points) on 16 vCPUs.", "r²SCAN single point (9 atoms, 648 k-points): 11 s on 16 vCPUs (Intel Xeon).", "Together these used 11 vCPU-minutes."]}}